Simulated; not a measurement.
{"material": "amorphous Sn₆₆Ga₃₄ oxide", "nominal_atomic_percent": {"Ga": 12.01, "O": 64.66, "Sn": 23.32}, "how_its_cells_were_made": "The learned potential PET-MAD-S 1.6 cooled 6 melts of about 100 atoms (starting temperature 3300 to 3900 K) at 73 to 86 K/ps, with its pressure corrected to DFT's, to 45% of their starting temperature, and then to 300 K in a few ps. VASP, in r²SCAN+rVV10 without spin, then relaxed each glass's atoms and volume at 0 K. Springs kept the hot anions from pairing. So fast a quench leaves more disorder than a real glass has, and the composition may really crystallise or unmix.", "cell": "Number 5 of 6. One cell's values scatter about the glass's.", "atoms_in_the_cell": {"Ga": 12, "O": 64, "Sn": 23}, "structure": {"method": "A learned potential's quench, last relaxed in r²SCAN+rVV10 by our DFT code.", "cubic_cell_side_angstrom": 10.737, "positions_angstrom": {"Ga": [[5.1, 3.55, 2.35], [4.72, 4.75, 7.14], [2.45, 7.7, 6.6], [10.71, 5.55, 3.9], [2.93, 8.4, 9.74], [7.49, 4.97, 4.1], [2.42, 5.75, 9.19], [10.72, 2.22, 3.84], [7.95, 4.73, 7.35], [2.96, 8.79, 4.06], [0.78, 4.34, 6.46], [10.59, 9.2, 2.89]], "O": [[4.57, 9.1, 9.89], [10.0, 4.7, 0.37], [1.31, 9.78, 3.88], [10.29, 0.94, 5.13], [7.6, 3.95, 5.66], [8.19, 0.48, 6.84], [9.25, 0.05, 9.83], [2.65, 6.85, 10.7], [5.77, 9.01, 1.88], [9.14, 10.3, 3.04], [4.69, 8.1, 4.28], [4.4, 5.35, 2.84], [7.5, 5.22, 0.4], [0.44, 0.35, 7.7], [3.29, 0.03, 8.12], [9.75, 9.06, 5.48], [2.31, 1.26, 5.45], [6.92, 9.4, 4.57], [10.53, 5.91, 5.75], [0.06, 7.17, 0.06], [5.01, 3.04, 6.46], [7.87, 2.72, 7.97], [4.04, 4.84, 8.92], [1.47, 9.52, 9.77], [0.8, 8.39, 7.05], [2.97, 7.93, 2.34], [9.16, 5.2, 8.65], [6.75, 6.62, 3.75], [4.92, 3.96, 0.5], [0.02, 7.37, 2.89], [1.91, 4.28, 10.37], [2.68, 4.34, 6.18], [9.46, 2.28, 2.42], [2.85, 9.38, 5.89], [4.9, 5.85, 5.71], [5.63, 8.38, 7.19], [9.1, 5.04, 3.15], [6.92, 7.1, 9.42], [2.5, 2.5, 8.32], [5.25, 1.61, 1.86], [5.4, 0.6, 6.67], [9.41, 7.94, 8.67], [6.61, 10.41, 9.58], [8.06, 2.32, 0.22], [5.32, 6.9, 0.6], [0.99, 5.37, 8.14], [7.93, 6.64, 6.36], [2.75, 1.38, 0.13], [7.08, 1.27, 4.4], [3.1, 7.28, 8.23], [0.02, 2.01, 9.82], [4.08, 10.55, 3.56], [5.13, 2.02, 9.35], [10.72, 10.02, 1.16], [7.29, 0.13, 1.38], [1.25, 1.7, 2.64], [6.87, 3.81, 2.77], [2.35, 6.92, 4.94], [0.38, 3.77, 4.68], [1.58, 5.25, 2.9], [3.84, 3.11, 3.69], [10.49, 3.16, 7.5], [8.46, 8.29, 0.44], [6.31, 4.88, 8.14]], "Sn": [[0.09, 4.0, 9.4], [1.71, 0.77, 9.3], [9.76, 7.47, 6.75], [6.83, 2.06, 6.33], [0.93, 10.22, 5.9], [3.51, 3.04, 10.08], [6.22, 7.58, 5.5], [8.54, 10.56, 4.95], [5.19, 9.99, 8.15], [8.54, 3.88, 1.52], [1.47, 6.76, 1.58], [10.24, 9.04, 10.16], [5.03, 7.22, 2.53], [6.05, 10.65, 3.08], [6.28, 1.36, 0.06], [9.22, 0.69, 1.17], [9.47, 1.42, 8.18], [3.2, 5.14, 4.42], [3.62, 1.65, 6.88], [6.48, 8.62, 10.73], [8.84, 6.48, 10.19], [2.91, 1.36, 3.48], [5.82, 5.46, 10.03]]}}, "density": {"method": "The volume that VASP's r²SCAN+rVV10 gave after the learned potential's quench.", "known_error": "It was 4% from the measured density (root mean square) in 45 oxide glasses and dense films.", "g_per_cm3": 6.16}, "thermal_conductivity": {"method": "Calculated by the harmonic theory of Allen and Feldman, in r²SCAN+rVV10 without spin, by our plane-wave PAW DFT code. That relaxed the cell's atoms again at its volume, to 0.003 eV/Å, and found its force constants by perturbation theory, at 500 eV and Γ. They were interpolated to 4×4×4 wavevectors, with the long-ranged forces of the Born charges. A mode's diffusivity sums its couplings to the others by the heat flux, and we gave that sum's delta function a Gaussian's standard deviation of 1.1 meV, which is four spacings of the lower half of the modes. The modes have Bose–Einstein statistics, and the structure is frozen at every temperature. Anharmonicity, the long free paths of sound waves, any electrons' heat and a film's interfaces are left out.", "known_error": "It usually reads low, and it failed its check on films. For about 55 bulk oxide glasses at room temperature, it gave a median 0.8 of the measured value, and 0.65 to 1.1 for eight in ten. About a quarter of those were measured as diffusivities, which we multiplied by our own heat capacities. For 19 oxide and nitride films the median was 0.8 too, but that range was 0.5 to 1.6, and it predicted the changes between one laboratory's films no better than assuming none. In–Zn and In–Ga–Zn oxides read 0.45 to 0.75, and no oxide of Hf or Zr could be checked. Other temperatures are nearly unchecked, and the cold values can be much lower still, as Si₃N₄'s was at 100 K.", "at_300_k_w_per_m_k": 0.779, "along_x_y_and_z_at_300_k_w_per_m_k": [0.796, 0.799, 0.742], "by_temperature_w_per_m_k": {"100 K": 0.41, "150 K": 0.554, "200 K": 0.656, "250 K": 0.728, "300 K": 0.779, "400 K": 0.843, "500 K": 0.878, "600 K": 0.899}}, "dielectric_response": {"method": "Perturbation theory in r²SCAN+rVV10 by our DFT code, on a shifted 2×2×2 mesh, with the ions' part from the harmonic modes at Γ. One soft mode can dominate that part in a cell.", "known_error": "These weren't themselves checked against measurements. In 356 oxide cells both constants were a median 2% above those of a method in VASP, whose static constant erred by about 25% against measured oxides. That one was 1.6 to 1.8 times too high for five of nine films with much La or Zr, and only 0.4 to 0.6 of the four highest measured constants, those of Nb₂O₅, SrTa₂O₆, LaLuO₃ and a bismuth borate.", "electronic_dielectric_constant": 4.08, "static_dielectric_constant": 12.5, "mean_born_charges_e": {"Ga": 3.04, "O": -2.03, "Sn": 4.06}}, "run_times": ["r²SCAN+rVV10 relaxation, perturbation theory with a field and Allen–Feldman sums in our DFT code (99 atoms): 617 s on 16 vCPUs (AMD EPYC)."]}